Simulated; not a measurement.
{"material": "amorphous Sc₀.₈Ba₀.₂O₁.₄ on GaN", "family": "amorphous insulators on GaN and silicon carbide", "design": {"channel": "GaN", "host": "Sc", "guest": "Ba", "share": 0.2, "nitrogen": 0}, "what": "one periodic stack of amorphous Sc₀.₈Ba₀.₂O₁.₄ and GaN(0001), with two interfaces", "formula": "Ba9Ga120Sc36H18N120O72", "method": "Quenched from the melt with the learned potential PET-MAD, and partly relaxed in r²SCAN with the channel's inner planes held. The barriers use this stack's line-up, HSE06 edges for the channel, and dielectric-dependent PBE0 edges for the vibrating glass. The channel is two mirrored halves, whose backs are capped with hydrogen and face each other across a gap.", "check_against_measurements": {"summary": "Barriers for holes were compared with 18 photoemission values from three groups, mostly of simple oxides on GaN. A change of insulator within one group's values was 0.63 eV off, against 1.03 eV for predicting no change, but among the metal oxides alone it was hardly better than predicting no change. Barriers for electrons failed the same check (1.6 eV off, no better than no change), and oxynitrides, the interface's own dipole and the other properties are unchecked.", "properties": {"barrier for holes": {"bar": "missed, with an error in a change of 0.63 eV, where 0.5 was allowed and predicting no change gives 1.03", "least_change_taken_as_resolved": "0.65 eV"}}, "failed": {"barrier for electrons": "an error in a change of 1.63 eV, against a bar of 0.50 and 1.60 for predicting no change"}}, "known_limit": "Against 12 measured cases on GaN and SiC, ten of this method's conduction edges were within about 0.8 eV, as often high as low. MgO's was about 3 eV too low, and that of an oxide of Al and Ti 1.5 eV too high. So a change in the barrier for electrons between insulators was no better than predicting none.", "caveats": ["By our own rule, a cell is partly crystallised if its cations' strongest Bragg peak is over half a perfect crystal's. Glassy ones have 0.15 to 0.4 of it, and some lie between.", "The hybrid's gaps of these glasses can miss those of real films by about 2 eV either way. Silica's is 9.9 eV against a measured 8.9 (Afanas'ev and Stesmans, 2000), and MgO's barriers on GaN are 2.3 eV for holes and 0.1 for electrons, against a measured 1.2 and 2.8 (Supardan and colleagues, 2019)."], "quench_ps": 13.8, "partly_crystallised": false, "strongest_bragg_peak_of_the_cations": 0.299, "barriers_ev": {"electrons": 1.64, "holes": 0.809}, "r2scan_gap_at_one_k_point_ev": 2.337, "largest_force_left_ev_angstrom": 0.041, "structure_from_learned_potential": {"lattice_angstrom": [[9.567, 5.524, 0.0], [-9.567, 5.524, 0.0], [0.0, 0.0, 48.645]], "sites_fractional": [["Ga", 0.9968, 0.4985, 0.5787], ["Ga", 0.1646, 0.8373, 0.5778], ["Ga", 0.9965, 0.0003, 0.5777], ["Ga", 0.1632, 0.3316, 0.5785], ["Ga", 0.3305, 0.666, 0.5694], ["Ga", 0.3305, 0.1681, 0.5762], ["Ga", 0.499, 0.5006, 0.5788], ["Ga", 0.6654, 0.8308, 0.5776], ["Ga", 0.4967, 0.0013, 0.5757], ["Ga", 0.6664, 0.3341, 0.5764], ["Ga", 0.8329, 0.6689, 0.578], ["Ga", 0.8335, 0.1691, 0.5753], ["N", 0.1632, 0.6674, 0.5644], ["N", 0.331, 0.0008, 0.5631], ["N", 0.1632, 0.1667, 0.5637], ["N", 0.3309, 0.4981, 0.5642], ["N", 0.499, 0.8334, 0.5635], ["N", 0.499, 0.3351, 0.5638], ["N", 0.6635, 0.6654, 0.564], ["N", 0.8301, 0.9993, 0.5637], ["N", 0.6657, 0.1674, 0.5629], ["N", 0.8334, 0.5022, 0.5641], ["N", 0.9974, 0.8346, 0.5638], ["N", 0.0009, 0.3357, 0.5637], ["Ga", 0.1637, 0.6667, 0.5231], ["Ga", 0.3326, 0.0001, 0.5233], ["Ga", 0.1656, 0.1661, 0.5237], ["Ga", 0.3333, 0.4973, 0.5231], ["Ga", 0.5022, 0.8352, 0.5227], ["Ga", 0.5, 0.3336, 0.5237], ["Ga", 0.6665, 0.6663, 0.524], ["Ga", 0.8335, 0.9998, 0.5236], ["Ga", 0.6669, 0.1674, 0.5231], ["Ga", 0.8332, 0.5005, 0.5239], ["Ga", 0.9991, 0.8334, 0.5239], ["Ga", 0.0007, 0.3341, 0.5237], ["N", 0.0, 0.5, 0.5102], ["N", 0.1667, 0.8333, 0.5102], ["N", 0.0, 0.0, 0.5102], ["N", 0.1667, 0.3333, 0.5102], ["N", 0.3333, 0.6667, 0.5102], ["N", 0.3333, 0.1667, 0.5102], ["N", 0.5, 0.5, 0.5102], ["N", 0.6667, 0.8333, 0.5102], ["N", 0.5, 0.0, 0.5102], ["N", 0.6667, 0.3333, 0.5102], ["N", 0.8333, 0.6667, 0.5102], ["N", 0.8333, 0.1667, 0.5102], ["Ga", 0.0, 0.5, 0.47], ["Ga", 0.1667, 0.8333, 0.47], ["Ga", 0.0, 0.0, 0.47], ["Ga", 0.1667, 0.3333, 0.47], ["Ga", 0.3333, 0.6667, 0.47], ["Ga", 0.3333, 0.1667, 0.47], ["Ga", 0.5, 0.5, 0.47], ["Ga", 0.6667, 0.8333, 0.47], ["Ga", 0.5, 0.0, 0.47], ["Ga", 0.6667, 0.3333, 0.47], ["Ga", 0.8333, 0.6667, 0.47], ["Ga", 0.8333, 0.1667, 0.47], ["N", 0.1667, 0.6667, 0.4568], ["N", 0.3333, 1.0, 0.4568], ["N", 0.1667, 0.1667, 0.4568], ["N", 0.3333, 0.5, 0.4568], ["N", 0.5, 0.8333, 0.4568], ["N", 0.5, 0.3333, 0.4568], ["N", 0.6667, 0.6667, 0.4568], ["N", 0.8333, 1.0, 0.4568], ["N", 0.6667, 0.1667, 0.4568], ["N", 0.8333, 0.5, 0.4568], ["N", 0.0, 0.8333, 0.4568], ["N", 1.0, 0.3333, 0.4568], ["Ga", 0.1667, 0.6667, 0.4166], ["Ga", 0.3333, 1.0, 0.4166], ["Ga", 0.1667, 0.1667, 0.4166], ["Ga", 0.3333, 0.5, 0.4166], ["Ga", 0.5, 0.8333, 0.4166], ["Ga", 0.5, 0.3333, 0.4166], ["Ga", 0.6667, 0.6667, 0.4166], ["Ga", 0.8333, 1.0, 0.4166], ["Ga", 0.6667, 0.1667, 0.4166], ["Ga", 0.8333, 0.5, 0.4166], ["Ga", 0.0, 0.8333, 0.4166], ["Ga", 1.0, 0.3333, 0.4166], ["N", 0.0, 0.5, 0.4035], ["N", 0.1667, 0.8333, 0.4035], ["N", 0.0, 0.0, 0.4035], ["N", 0.1667, 0.3333, 0.4035], ["N", 0.3333, 0.6667, 0.4035], ["N", 0.3333, 0.1667, 0.4035], ["N", 0.5, 0.5, 0.4035], ["N", 0.6667, 0.8333, 0.4035], ["N", 0.5, 0.0, 0.4035], ["N", 0.6667, 0.3333, 0.4035], ["N", 0.8333, 0.6667, 0.4035], ["N", 0.8333, 0.1667, 0.4035], ["Ga", 0.0, 0.5, 0.3632], ["Ga", 0.1667, 0.8333, 0.3632], ["Ga", 0.0, 0.0, 0.3632], ["Ga", 0.1667, 0.3333, 0.3632], ["Ga", 0.3333, 0.6667, 0.3632], ["Ga", 0.3333, 0.1667, 0.3632], ["Ga", 0.5, 0.5, 0.3632], ["Ga", 0.6667, 0.8333, 0.3632], ["Ga", 0.5, 0.0, 0.3632], ["Ga", 0.6667, 0.3333, 0.3632], ["Ga", 0.8333, 0.6667, 0.3632], ["Ga", 0.8333, 0.1667, 0.3632], ["N", 0.1667, 0.6667, 0.3501], ["N", 0.3333, 1.0, 0.3501], ["N", 0.1667, 0.1667, 0.3501], ["N", 0.3333, 0.5, 0.3501], ["N", 0.5, 0.8333, 0.3501], ["N", 0.5, 0.3333, 0.3501], ["N", 0.6667, 0.6667, 0.3501], ["N", 0.8333, 1.0, 0.3501], ["N", 0.6667, 0.1667, 0.3501], ["N", 0.8333, 0.5, 0.3501], ["N", 0.0, 0.8333, 0.3501], ["N", 1.0, 0.3333, 0.3501], ["H", 0.3333, 1.0, 0.3291], ["H", 0.1667, 0.1667, 0.3291], ["H", 0.3333, 0.5, 0.3291], ["H", 0.5, 0.8333, 0.3291], ["H", 0.6667, 0.6667, 0.3291], ["H", 0.6667, 0.1667, 0.3291], ["H", 0.8333, 0.5, 0.3291], ["H", 0.0, 0.8333, 0.3291], ["H", 1.0, 0.3333, 0.3291], ["Ga", 0.005, 0.5019, 0.0005], ["Ga", 0.1681, 0.831, 0.9995], ["Ga", 0.0041, 0.002, 0.9985], ["Ga", 0.1685, 0.3313, 0.9983], ["Ga", 0.335, 0.666, 0.9998], ["Ga", 0.3382, 0.1695, 0.9992], ["Ga", 0.5049, 0.5029, 0.0005], ["Ga", 0.6755, 0.833, 0.9991], ["Ga", 0.5031, 0.0022, 0.0088], ["Ga", 0.6715, 0.3358, 0.0005], ["Ga", 0.8357, 0.6661, 0.9994], ["Ga", 0.8291, 0.1616, 0.0008], ["N", 0.1717, 0.6685, 0.0139], ["N", 0.3339, 0.0004, 0.0131], ["N", 0.1704, 0.1667, 0.0127], ["N", 0.3352, 0.4995, 0.0127], ["N", 0.5054, 0.8344, 0.0125], ["N", 0.5036, 0.3349, 0.0132], ["N", 0.6701, 0.6665, 0.0137], ["N", 0.8377, 0.999, 0.0133], ["N", 0.668, 0.17, 0.0151], ["N", 0.8373, 0.5012, 0.0135], ["N", 0.0029, 0.8346, 0.0125], ["N", 0.0003, 0.3304, 0.0122], ["Ga", 0.1671, 0.667, 0.0535], ["Ga", 0.3308, 0.0001, 0.0541], ["Ga", 0.1666, 0.1666, 0.0528], ["Ga", 0.3331, 0.4991, 0.053], ["Ga", 0.5008, 0.8306, 0.0539], ["Ga", 0.5003, 0.3336, 0.0532], ["Ga", 0.6675, 0.6663, 0.0534], ["Ga", 0.8343, 0.9993, 0.0532], ["Ga", 0.6692, 0.1696, 0.055], ["Ga", 0.8342, 0.5009, 0.0534], ["Ga", 0.9998, 0.8337, 0.0528], ["Ga", 0.0009, 0.3332, 0.0528], ["N", 0.0, 0.5, 0.0665], ["N", 0.1667, 0.8333, 0.0665], ["N", 0.0, 0.0, 0.0665], ["N", 0.1667, 0.3333, 0.0665], ["N", 0.3333, 0.6667, 0.0665], ["N", 0.3333, 0.1667, 0.0665], ["N", 0.5, 0.5, 0.0665], ["N", 0.6667, 0.8333, 0.0665], ["N", 0.5, 0.0, 0.0665], ["N", 0.6667, 0.3333, 0.0665], ["N", 0.8333, 0.6667, 0.0665], ["N", 0.8333, 0.1667, 0.0665], ["Ga", 0.0, 0.5, 0.1068], ["Ga", 0.1667, 0.8333, 0.1068], ["Ga", 0.0, 0.0, 0.1068], ["Ga", 0.1667, 0.3333, 0.1068], ["Ga", 0.3333, 0.6667, 0.1068], ["Ga", 0.3333, 0.1667, 0.1068], ["Ga", 0.5, 0.5, 0.1068], ["Ga", 0.6667, 0.8333, 0.1068], ["Ga", 0.5, 0.0, 0.1068], ["Ga", 0.6667, 0.3333, 0.1068], ["Ga", 0.8333, 0.6667, 0.1068], ["Ga", 0.8333, 0.1667, 0.1068], ["N", 0.1667, 0.6667, 0.1199], ["N", 0.3333, 1.0, 0.1199], ["N", 0.1667, 0.1667, 0.1199], ["N", 0.3333, 0.5, 0.1199], ["N", 0.5, 0.8333, 0.1199], ["N", 0.5, 0.3333, 0.1199], ["N", 0.6667, 0.6667, 0.1199], ["N", 0.8333, 1.0, 0.1199], ["N", 0.6667, 0.1667, 0.1199], ["N", 0.8333, 0.5, 0.1199], ["N", 0.0, 0.8333, 0.1199], ["N", 1.0, 0.3333, 0.1199], ["Ga", 0.1667, 0.6667, 0.1602], ["Ga", 0.3333, 1.0, 0.1602], ["Ga", 0.1667, 0.1667, 0.1602], ["Ga", 0.3333, 0.5, 0.1602], ["Ga", 0.5, 0.8333, 0.1602], ["Ga", 0.5, 0.3333, 0.1602], ["Ga", 0.6667, 0.6667, 0.1602], ["Ga", 0.8333, 1.0, 0.1602], ["Ga", 0.6667, 0.1667, 0.1602], ["Ga", 0.8333, 0.5, 0.1602], ["Ga", 0.0, 0.8333, 0.1602], ["Ga", 1.0, 0.3333, 0.1602], ["N", 0.0, 0.5, 0.1733], ["N", 0.1667, 0.8333, 0.1733], ["N", 0.0, 0.0, 0.1733], ["N", 0.1667, 0.3333, 0.1733], ["N", 0.3333, 0.6667, 0.1733], ["N", 0.3333, 0.1667, 0.1733], ["N", 0.5, 0.5, 0.1733], ["N", 0.6667, 0.8333, 0.1733], ["N", 0.5, 0.0, 0.1733], ["N", 0.6667, 0.3333, 0.1733], ["N", 0.8333, 0.6667, 0.1733], ["N", 0.8333, 0.1667, 0.1733], ["Ga", 0.0, 0.5, 0.2136], ["Ga", 0.1667, 0.8333, 0.2136], ["Ga", 0.0, 0.0, 0.2136], ["Ga", 0.1667, 0.3333, 0.2136], ["Ga", 0.3333, 0.6667, 0.2136], ["Ga", 0.3333, 0.1667, 0.2136], ["Ga", 0.5, 0.5, 0.2136], ["Ga", 0.6667, 0.8333, 0.2136], ["Ga", 0.5, 0.0, 0.2136], ["Ga", 0.6667, 0.3333, 0.2136], ["Ga", 0.8333, 0.6667, 0.2136], ["Ga", 0.8333, 0.1667, 0.2136], ["N", 0.1667, 0.6667, 0.2267], ["N", 0.3333, 1.0, 0.2267], ["N", 0.1667, 0.1667, 0.2267], ["N", 0.3333, 0.5, 0.2267], ["N", 0.5, 0.8333, 0.2267], ["N", 0.5, 0.3333, 0.2267], ["N", 0.6667, 0.6667, 0.2267], ["N", 0.8333, 1.0, 0.2267], ["N", 0.6667, 0.1667, 0.2267], ["N", 0.8333, 0.5, 0.2267], ["N", 0.0, 0.8333, 0.2267], ["N", 1.0, 0.3333, 0.2267], ["H", 0.3333, 1.0, 0.2477], ["H", 0.1667, 0.1667, 0.2477], ["H", 0.3333, 0.5, 0.2477], ["H", 0.5, 0.8333, 0.2477], ["H", 0.6667, 0.6667, 0.2477], ["H", 0.6667, 0.1667, 0.2477], ["H", 0.8333, 0.5, 0.2477], ["H", 0.0, 0.8333, 0.2477], ["H", 1.0, 0.3333, 0.2477], ["O", 0.685, 0.6612, 0.6634], ["O", 0.9566, 0.3008, 0.8578], ["Sc", 0.6733, 0.013, 0.6313], ["O", 0.8453, 0.7873, 0.9107], ["Sc", 0.2147, 0.8806, 0.8807], ["O", 0.3976, 0.1293, 0.7169], ["O", 0.1999, 0.7112, 0.8537], ["Ba", 0.8497, 0.1861, 0.7626], ["O", 0.5038, 0.3314, 0.6576], ["O", 0.2435, 0.4485, 0.8674], ["Sc", 0.5242, 0.3506, 0.9417], ["O", 0.2788, 0.5228, 0.8107], ["O", 0.3654, 0.3342, 0.9179], ["O", 0.7982, 0.991, 0.661], ["Sc", 0.0253, 0.6802, 0.8302], ["O", 0.0692, 0.8586, 0.8083], ["O", 0.9296, 0.1221, 0.7177], ["Sc", 0.7974, 0.1217, 0.6911], ["O", 0.016, 0.5212, 0.9633], ["Ba", 0.1044, 0.0099, 0.7069], ["Sc", 0.4542, 0.0253, 0.6897], ["O", 0.4752, 0.7634, 0.8531], ["O", 0.0631, 0.1938, 0.9095], ["Sc", 0.8707, 0.6379, 0.888], ["Sc", 0.274, 0.7508, 0.7301], ["O", 0.021, 0.8076, 0.8636], ["Sc", 0.351, 0.6596, 0.8843], ["O", 0.6716, 0.8095, 0.9621], ["O", 0.7509, 0.5141, 0.7528], ["Sc", 0.0062, 0.1785, 0.6396], ["O", 0.3355, 0.6646, 0.9619], ["O", 0.8376, 0.6691, 0.9614], ["O", 0.6196, 0.2179, 0.7801], ["O", 0.8569, 0.5182, 0.8039], ["Sc", 0.3315, 0.3418, 0.6423], ["O", 0.1346, 0.9829, 0.9113], ["O", 0.1712, 0.8277, 0.9617], ["Sc", 0.6667, 0.5081, 0.6381], ["O", 0.1063, 0.7703, 0.7452], ["O", 0.6261, 0.1203, 0.6618], ["Sc", 0.8304, 0.8268, 0.6424], ["O", 0.0072, 0.8651, 0.6634], ["O", 0.3525, 0.8156, 0.6926], ["O", 0.6431, 0.1173, 0.7195], ["Sc", 0.897, 0.1663, 0.935], ["O", 0.9843, 0.3442, 0.805], ["Ba", 0.4054, 0.3368, 0.8642], ["O", 0.16, 0.848, 0.6147], ["O", 0.9917, 0.445, 0.7503], ["Sc", 0.0971, 0.9967, 0.8372], ["O", 0.8365, 0.1748, 0.6141], ["Sc", 0.4769, 0.1268, 0.8146], ["Sc", 0.4914, 0.1007, 0.7485], ["Sc", 0.9503, 0.986, 0.8946], ["O", 0.7684, 0.1166, 0.9656], ["O", 0.2033, 0.5297, 0.9156], ["O", 0.164, 0.3219, 0.6161], ["Sc", 0.0651, 0.3648, 0.8923], ["O", 0.6794, 0.3385, 0.9626], ["O", 0.6521, 0.203, 0.837], ["Ba", 0.6464, 0.4069, 0.7033], ["O", 0.5147, 0.5058, 0.9615], ["O", 0.4848, 0.34, 0.8088], ["O", 0.3281, 0.1683, 0.6142], ["Sc", 0.3311, 0.7231, 0.8239], ["O", 0.1453, 0.6665, 0.7949], ["O", 0.6629, 0.8391, 0.6155], ["O", 0.3909, 0.9015, 0.755], ["O", 0.9395, 0.2834, 0.6672], ["Sc", 0.179, 0.6717, 0.9386], ["O", 0.9898, 0.0044, 0.6161], ["Sc", 0.1626, 0.0035, 0.6372], ["O", 0.3291, 0.0262, 0.6607], ["Sc", 0.3408, 0.5008, 0.9387], ["O", 0.8201, 0.6737, 0.6155], ["O", 0.3598, 0.1815, 0.9615], ["O", 0.5066, 0.0072, 0.6132], ["Sc", 0.8503, 0.4625, 0.9388], ["O", 0.8812, 0.5255, 0.8573], ["Ba", 0.4777, 0.6971, 0.6586], ["O", 0.2797, 0.5888, 0.742], ["Ba", 0.0749, 0.6789, 0.6537], ["O", 0.1833, 0.2059, 0.824], ["Ba", 0.5493, 0.9152, 0.9373], ["O", 0.0213, 0.0087, 0.9602], ["O", 0.9906, 0.49, 0.6161], ["Sc", 0.2276, 0.8759, 0.7821], ["O", 0.1874, 0.3119, 0.7649], ["Sc", 0.6676, 0.4163, 0.787], ["O", 0.1806, 0.3232, 0.9605], ["O", 0.3931, 0.9223, 0.811], ["Ba", 0.7032, 0.0061, 0.8557], ["Sc", 0.957, 0.5885, 0.7641], ["O", 0.3259, 0.4661, 0.6702], ["O", 0.0048, 0.6573, 0.917], ["Sc", 0.1281, 0.3545, 0.8317], ["Sc", 0.8377, 0.3464, 0.6386], ["O", 0.8102, 0.4751, 0.6624], ["Sc", 0.2933, 0.2562, 0.7891], ["O", 0.3183, 0.8113, 0.9063], ["O", 0.6672, 0.3294, 0.6147], ["Sc", 0.4875, 0.1642, 0.6354], ["O", 0.6961, 0.4916, 0.9154], ["O", 0.7851, 0.0161, 0.9079], ["O", 0.4953, 0.655, 0.9135], ["O", 0.9366, 0.0021, 0.8554], ["Sc", 0.1676, 0.4839, 0.7751], ["Sc", 0.676, 0.6764, 0.936], ["Sc", 0.0107, 0.8316, 0.9412], ["O", 0.2899, 0.0504, 0.8552], ["O", 0.1547, 0.1669, 0.6614], ["O", 0.3243, 0.0947, 0.7798], ["Sc", 0.8482, 0.3609, 0.8333], ["Ba", 0.1577, 0.3713, 0.7092], ["O", 0.4908, 0.4966, 0.6165], ["Sc", 0.1982, 0.1659, 0.9369], ["O", 0.8984, 0.331, 0.9184]]}, "structure_after_r2scan": {"lattice_angstrom": [[9.567, 5.524, 0.0], [-9.567, 5.524, 0.0], [0.0, 0.0, 48.645]], "sites_fractional": [["Ga", 0.9974, 0.4992, 0.5788], ["Ga", 0.1652, 0.838, 0.5779], ["Ga", 0.9971, 0.0008, 0.5778], ["Ga", 0.164, 0.3322, 0.5784], ["Ga", 0.3314, 0.6669, 0.5695], ["Ga", 0.3313, 0.1686, 0.5761], ["Ga", 0.4999, 0.5013, 0.5784], ["Ga", 0.6659, 0.8312, 0.5777], ["Ga", 0.4975, 0.0023, 0.5755], ["Ga", 0.6674, 0.335, 0.5763], ["Ga", 0.8339, 0.6702, 0.5779], ["Ga", 0.8344, 0.1701, 0.5754], ["N", 0.1638, 0.668, 0.5644], ["N", 0.3316, 0.0016, 0.563], ["N", 0.1636, 0.1671, 0.5637], ["N", 0.3316, 0.4988, 0.564], ["N", 0.5, 0.8342, 0.5634], ["N", 0.4998, 0.3355, 0.5637], ["N", 0.6646, 0.6665, 0.5638], ["N", 0.8307, 0.0001, 0.5638], ["N", 0.667, 0.1686, 0.5628], ["N", 0.8344, 0.5034, 0.564], ["N", 0.9983, 0.8358, 0.5637], ["N", 0.0016, 0.3366, 0.5637], ["Ga", 0.1637, 0.6668, 0.5233], ["Ga", 0.3327, 0.0003, 0.5234], ["Ga", 0.1657, 0.1662, 0.5238], ["Ga", 0.3332, 0.4973, 0.5232], ["Ga", 0.5024, 0.8354, 0.5228], ["Ga", 0.5002, 0.3336, 0.5238], ["Ga", 0.6667, 0.6665, 0.524], ["Ga", 0.8336, 0.9999, 0.5238], ["Ga", 0.6672, 0.1676, 0.5232], ["Ga", 0.8335, 0.5009, 0.524], ["Ga", 0.9992, 0.8338, 0.5239], ["Ga", 0.0007, 0.3342, 0.5238], ["N", 0.0, 0.5, 0.5102], ["N", 0.1667, 0.8333, 0.5102], ["N", 0.0, 0.0, 0.5102], ["N", 0.1667, 0.3333, 0.5102], ["N", 0.3333, 0.6667, 0.5102], ["N", 0.3333, 0.1667, 0.5102], ["N", 0.5, 0.5, 0.5102], ["N", 0.6667, 0.8333, 0.5102], ["N", 0.5, 0.0, 0.5102], ["N", 0.6667, 0.3333, 0.5102], ["N", 0.8333, 0.6667, 0.5102], ["N", 0.8333, 0.1667, 0.5102], ["Ga", 0.0, 0.5, 0.47], ["Ga", 0.1667, 0.8333, 0.47], ["Ga", 0.0, 0.0, 0.47], ["Ga", 0.1667, 0.3333, 0.47], ["Ga", 0.3333, 0.6667, 0.47], ["Ga", 0.3333, 0.1667, 0.47], ["Ga", 0.5, 0.5, 0.47], ["Ga", 0.6667, 0.8333, 0.47], ["Ga", 0.5, 0.0, 0.47], ["Ga", 0.6667, 0.3333, 0.47], ["Ga", 0.8333, 0.6667, 0.47], ["Ga", 0.8333, 0.1667, 0.47], ["N", 0.1667, 0.6667, 0.4568], ["N", 0.3333, 1.0, 0.4568], ["N", 0.1667, 0.1667, 0.4568], ["N", 0.3333, 0.5, 0.4568], ["N", 0.5, 0.8333, 0.4568], ["N", 0.5, 0.3333, 0.4568], ["N", 0.6667, 0.6667, 0.4568], ["N", 0.8333, 1.0, 0.4568], ["N", 0.6667, 0.1667, 0.4568], ["N", 0.8333, 0.5, 0.4568], ["N", 0.0, 0.8333, 0.4568], ["N", 1.0, 0.3333, 0.4568], ["Ga", 0.1667, 0.6667, 0.4166], ["Ga", 0.3333, 1.0, 0.4166], ["Ga", 0.1667, 0.1667, 0.4166], ["Ga", 0.3333, 0.5, 0.4166], ["Ga", 0.5, 0.8333, 0.4166], ["Ga", 0.5, 0.3333, 0.4166], ["Ga", 0.6667, 0.6667, 0.4166], ["Ga", 0.8333, 1.0, 0.4166], ["Ga", 0.6667, 0.1667, 0.4166], ["Ga", 0.8333, 0.5, 0.4166], ["Ga", 0.0, 0.8333, 0.4166], ["Ga", 1.0, 0.3333, 0.4166], ["N", 0.0, 0.5, 0.4035], ["N", 0.1667, 0.8333, 0.4035], ["N", 0.0, 0.0, 0.4035], ["N", 0.1667, 0.3333, 0.4035], ["N", 0.3333, 0.6667, 0.4035], ["N", 0.3333, 0.1667, 0.4035], ["N", 0.5, 0.5, 0.4035], ["N", 0.6667, 0.8333, 0.4035], ["N", 0.5, 0.0, 0.4035], ["N", 0.6667, 0.3333, 0.4035], ["N", 0.8333, 0.6667, 0.4035], ["N", 0.8333, 0.1667, 0.4035], ["Ga", 0.0, 0.5, 0.3632], ["Ga", 0.1667, 0.8333, 0.3632], ["Ga", 0.0, 0.0, 0.3632], ["Ga", 0.1667, 0.3333, 0.3632], ["Ga", 0.3333, 0.6667, 0.3632], ["Ga", 0.3333, 0.1667, 0.3632], ["Ga", 0.5, 0.5, 0.3632], ["Ga", 0.6667, 0.8333, 0.3632], ["Ga", 0.5, 0.0, 0.3632], ["Ga", 0.6667, 0.3333, 0.3632], ["Ga", 0.8333, 0.6667, 0.3632], ["Ga", 0.8333, 0.1667, 0.3632], ["N", 0.1667, 0.6667, 0.3501], ["N", 0.3333, 1.0, 0.3501], ["N", 0.1667, 0.1667, 0.3501], ["N", 0.3333, 0.5, 0.3501], ["N", 0.5, 0.8333, 0.3501], ["N", 0.5, 0.3333, 0.3501], ["N", 0.6667, 0.6667, 0.3501], ["N", 0.8333, 1.0, 0.3501], ["N", 0.6667, 0.1667, 0.3501], ["N", 0.8333, 0.5, 0.3501], ["N", 0.0, 0.8333, 0.3501], ["N", 1.0, 0.3333, 0.3501], ["H", 0.3333, 1.0, 0.3291], ["H", 0.1667, 0.1667, 0.3291], ["H", 0.3333, 0.5, 0.3291], ["H", 0.5, 0.8333, 0.3291], ["H", 0.6667, 0.6667, 0.3291], ["H", 0.6667, 0.1667, 0.3291], ["H", 0.8333, 0.5, 0.3291], ["H", 0.0, 0.8333, 0.3291], ["H", 1.0, 0.3333, 0.3291], ["Ga", 0.0023, 0.4996, 0.0001], ["Ga", 0.1659, 0.829, 0.9993], ["Ga", 0.0026, 0.0, 0.9988], ["Ga", 0.167, 0.3293, 0.9984], ["Ga", 0.3324, 0.6638, 0.9996], ["Ga", 0.3363, 0.1675, 0.9989], ["Ga", 0.5028, 0.5011, 0.0002], ["Ga", 0.6736, 0.8313, 0.9987], ["Ga", 0.5026, 0.0017, 0.0083], ["Ga", 0.6692, 0.3343, 0.0002], ["Ga", 0.8333, 0.6639, 0.9992], ["Ga", 0.8272, 0.1596, 0.0005], ["N", 0.1693, 0.6662, 0.0137], ["N", 0.3325, 0.9986, 0.0129], ["N", 0.1694, 0.1651, 0.0128], ["N", 0.3339, 0.4982, 0.0126], ["N", 0.5034, 0.8328, 0.0123], ["N", 0.5015, 0.3334, 0.013], ["N", 0.6682, 0.6646, 0.0136], ["N", 0.836, 0.9972, 0.0133], ["N", 0.6671, 0.1696, 0.015], ["N", 0.8353, 0.4995, 0.0134], ["N", 0.0009, 0.8321, 0.0126], ["N", 0.9989, 0.3287, 0.0121], ["Ga", 0.1668, 0.6666, 0.0533], ["Ga", 0.3306, 0.9999, 0.0538], ["Ga", 0.1666, 0.1665, 0.0527], ["Ga", 0.3331, 0.499, 0.0528], ["Ga", 0.5006, 0.8307, 0.0537], ["Ga", 0.5002, 0.3336, 0.053], ["Ga", 0.6673, 0.6661, 0.0532], ["Ga", 0.8342, 0.9993, 0.053], ["Ga", 0.669, 0.1696, 0.0548], ["Ga", 0.8339, 0.5007, 0.0531], ["Ga", 0.9994, 0.8332, 0.0527], ["Ga", 0.0005, 0.333, 0.0526], ["N", 0.0, 0.5, 0.0665], ["N", 0.1667, 0.8333, 0.0665], ["N", 0.0, 0.0, 0.0665], ["N", 0.1667, 0.3333, 0.0665], ["N", 0.3333, 0.6667, 0.0665], ["N", 0.3333, 0.1667, 0.0665], ["N", 0.5, 0.5, 0.0665], ["N", 0.6667, 0.8333, 0.0665], ["N", 0.5, 0.0, 0.0665], ["N", 0.6667, 0.3333, 0.0665], ["N", 0.8333, 0.6667, 0.0665], ["N", 0.8333, 0.1667, 0.0665], ["Ga", 0.0, 0.5, 0.1068], ["Ga", 0.1667, 0.8333, 0.1068], ["Ga", 0.0, 0.0, 0.1068], ["Ga", 0.1667, 0.3333, 0.1068], ["Ga", 0.3333, 0.6667, 0.1068], ["Ga", 0.3333, 0.1667, 0.1068], ["Ga", 0.5, 0.5, 0.1068], ["Ga", 0.6667, 0.8333, 0.1068], ["Ga", 0.5, 0.0, 0.1068], ["Ga", 0.6667, 0.3333, 0.1068], ["Ga", 0.8333, 0.6667, 0.1068], ["Ga", 0.8333, 0.1667, 0.1068], ["N", 0.1667, 0.6667, 0.1199], ["N", 0.3333, 1.0, 0.1199], ["N", 0.1667, 0.1667, 0.1199], ["N", 0.3333, 0.5, 0.1199], ["N", 0.5, 0.8333, 0.1199], ["N", 0.5, 0.3333, 0.1199], ["N", 0.6667, 0.6667, 0.1199], ["N", 0.8333, 1.0, 0.1199], ["N", 0.6667, 0.1667, 0.1199], ["N", 0.8333, 0.5, 0.1199], ["N", 0.0, 0.8333, 0.1199], ["N", 1.0, 0.3333, 0.1199], ["Ga", 0.1667, 0.6667, 0.1602], ["Ga", 0.3333, 1.0, 0.1602], ["Ga", 0.1667, 0.1667, 0.1602], ["Ga", 0.3333, 0.5, 0.1602], ["Ga", 0.5, 0.8333, 0.1602], ["Ga", 0.5, 0.3333, 0.1602], ["Ga", 0.6667, 0.6667, 0.1602], ["Ga", 0.8333, 1.0, 0.1602], ["Ga", 0.6667, 0.1667, 0.1602], ["Ga", 0.8333, 0.5, 0.1602], ["Ga", 0.0, 0.8333, 0.1602], ["Ga", 1.0, 0.3333, 0.1602], ["N", 0.0, 0.5, 0.1733], ["N", 0.1667, 0.8333, 0.1733], ["N", 0.0, 0.0, 0.1733], ["N", 0.1667, 0.3333, 0.1733], ["N", 0.3333, 0.6667, 0.1733], ["N", 0.3333, 0.1667, 0.1733], ["N", 0.5, 0.5, 0.1733], ["N", 0.6667, 0.8333, 0.1733], ["N", 0.5, 0.0, 0.1733], ["N", 0.6667, 0.3333, 0.1733], ["N", 0.8333, 0.6667, 0.1733], ["N", 0.8333, 0.1667, 0.1733], ["Ga", 0.0, 0.5, 0.2136], ["Ga", 0.1667, 0.8333, 0.2136], ["Ga", 0.0, 0.0, 0.2136], ["Ga", 0.1667, 0.3333, 0.2136], ["Ga", 0.3333, 0.6667, 0.2136], ["Ga", 0.3333, 0.1667, 0.2136], ["Ga", 0.5, 0.5, 0.2136], ["Ga", 0.6667, 0.8333, 0.2136], ["Ga", 0.5, 0.0, 0.2136], ["Ga", 0.6667, 0.3333, 0.2136], ["Ga", 0.8333, 0.6667, 0.2136], ["Ga", 0.8333, 0.1667, 0.2136], ["N", 0.1667, 0.6667, 0.2267], ["N", 0.3333, 1.0, 0.2267], ["N", 0.1667, 0.1667, 0.2267], ["N", 0.3333, 0.5, 0.2267], ["N", 0.5, 0.8333, 0.2267], ["N", 0.5, 0.3333, 0.2267], ["N", 0.6667, 0.6667, 0.2267], ["N", 0.8333, 1.0, 0.2267], ["N", 0.6667, 0.1667, 0.2267], ["N", 0.8333, 0.5, 0.2267], ["N", 0.0, 0.8333, 0.2267], ["N", 1.0, 0.3333, 0.2267], ["H", 0.3333, 1.0, 0.2477], ["H", 0.1667, 0.1667, 0.2477], ["H", 0.3333, 0.5, 0.2477], ["H", 0.5, 0.8333, 0.2477], ["H", 0.6667, 0.6667, 0.2477], ["H", 0.6667, 0.1667, 0.2477], ["H", 0.8333, 0.5, 0.2477], ["H", 0.0, 0.8333, 0.2477], ["H", 1.0, 0.3333, 0.2477], ["O", 0.6856, 0.6594, 0.6639], ["O", 0.9531, 0.2997, 0.857], ["Sc", 0.6744, 0.0142, 0.6312], ["O", 0.8374, 0.7831, 0.9107], ["Sc", 0.2027, 0.8753, 0.8814], ["O", 0.3983, 0.1318, 0.7159], ["O", 0.1925, 0.7136, 0.8533], ["Ba", 0.8508, 0.191, 0.762], ["O", 0.5057, 0.3341, 0.657], ["O", 0.2376, 0.4465, 0.8674], ["Sc", 0.5164, 0.3462, 0.9411], ["O", 0.2778, 0.5267, 0.8108], ["O", 0.3567, 0.3297, 0.9179], ["O", 0.7983, 0.9908, 0.6608], ["Sc", 0.0212, 0.6834, 0.8298], ["O", 0.0698, 0.8645, 0.8082], ["O", 0.9331, 0.1286, 0.7171], ["Sc", 0.7979, 0.123, 0.6909], ["O", 0.0081, 0.515, 0.963], ["Ba", 0.1131, 0.0171, 0.7071], ["Sc", 0.4592, 0.0303, 0.6894], ["O", 0.4681, 0.7637, 0.8536], ["O", 0.0516, 0.1893, 0.9103], ["Sc", 0.8633, 0.6351, 0.8875], ["Sc", 0.2782, 0.7561, 0.7301], ["O", 0.0103, 0.8059, 0.8636], ["Sc", 0.3447, 0.6556, 0.8844], ["O", 0.6655, 0.8043, 0.962], ["O", 0.7553, 0.5222, 0.7518], ["Sc", 0.0084, 0.1812, 0.6395], ["O", 0.3286, 0.6596, 0.9619], ["O", 0.8314, 0.6624, 0.9612], ["O", 0.6248, 0.2256, 0.7784], ["O", 0.8579, 0.5213, 0.8031], ["Sc", 0.3338, 0.3448, 0.6423], ["O", 0.1235, 0.9778, 0.9118], ["O", 0.1639, 0.8222, 0.9617], ["Sc", 0.6682, 0.5093, 0.6371], ["O", 0.1104, 0.776, 0.7448], ["O", 0.631, 0.1254, 0.6609], ["Sc", 0.8326, 0.8289, 0.6429], ["O", 0.0089, 0.8671, 0.6635], ["O", 0.3533, 0.8192, 0.6923], ["O", 0.64, 0.1096, 0.7186], ["Sc", 0.8824, 0.1634, 0.9338], ["O", 0.9863, 0.349, 0.8041], ["Ba", 0.3968, 0.3311, 0.8643], ["O", 0.1607, 0.8488, 0.6146], ["O", 0.9975, 0.4509, 0.7493], ["Sc", 0.0925, 0.9978, 0.8378], ["O", 0.8375, 0.176, 0.614], ["Sc", 0.4842, 0.1352, 0.812], ["Sc", 0.4941, 0.1057, 0.7473], ["Sc", 0.9398, 0.9816, 0.8946], ["O", 0.7616, 0.1121, 0.9657], ["O", 0.1954, 0.5241, 0.9156], ["O", 0.1653, 0.3242, 0.6159], ["Sc", 0.0576, 0.3615, 0.8919], ["O", 0.6727, 0.337, 0.9624], ["O", 0.6539, 0.2043, 0.8354], ["Ba", 0.6433, 0.444, 0.702], ["O", 0.5079, 0.5009, 0.9613], ["O", 0.4871, 0.3413, 0.808], ["O", 0.3294, 0.1698, 0.614], ["Sc", 0.3264, 0.727, 0.824], ["O", 0.1442, 0.6714, 0.7946], ["O", 0.6618, 0.8391, 0.6155], ["O", 0.3938, 0.9072, 0.755], ["O", 0.9414, 0.285, 0.6668], ["Sc", 0.1713, 0.6667, 0.9383], ["O", 0.9906, 0.0056, 0.6161], ["Sc", 0.1652, 0.0054, 0.6373], ["O", 0.332, 0.0289, 0.6602], ["Sc", 0.3328, 0.4954, 0.9387], ["O", 0.8209, 0.6769, 0.6152], ["O", 0.3544, 0.1763, 0.9612], ["O", 0.5094, 0.011, 0.6127], ["Sc", 0.8432, 0.4622, 0.9386], ["O", 0.8763, 0.5259, 0.8567], ["Ba", 0.481, 0.7029, 0.6604], ["O", 0.2861, 0.595, 0.742], ["Ba", 0.0774, 0.6809, 0.6542], ["O", 0.1843, 0.2074, 0.824], ["Ba", 0.5387, 0.9065, 0.9373], ["O", 0.018, 0.0037, 0.9608], ["O", 0.9914, 0.4913, 0.6162], ["Sc", 0.2288, 0.8815, 0.7819], ["O", 0.1913, 0.3161, 0.7645], ["Sc", 0.6711, 0.4242, 0.7858], ["O", 0.178, 0.3204, 0.9608], ["O", 0.3922, 0.9276, 0.8109], ["Ba", 0.6948, 0.0069, 0.8557], ["Sc", 0.9619, 0.5936, 0.7636], ["O", 0.3324, 0.4696, 0.6708], ["O", 0.9986, 0.6547, 0.9166], ["Sc", 0.1264, 0.3556, 0.8313], ["Sc", 0.838, 0.3478, 0.6391], ["O", 0.8108, 0.4788, 0.6622], ["Sc", 0.2939, 0.2578, 0.789], ["O", 0.3091, 0.8052, 0.9066], ["O", 0.6694, 0.3329, 0.6144], ["Sc", 0.49, 0.1667, 0.6353], ["O", 0.688, 0.4892, 0.915], ["O", 0.7728, 0.0105, 0.9074], ["O", 0.4878, 0.65, 0.9136], ["O", 0.9307, 0.0043, 0.8555], ["Sc", 0.1716, 0.4878, 0.7748], ["Sc", 0.6685, 0.671, 0.9355], ["Sc", 0.0034, 0.8275, 0.9413], ["O", 0.2772, 0.0479, 0.8575], ["O", 0.1576, 0.17, 0.6609], ["O", 0.3274, 0.0997, 0.7786], ["Sc", 0.8488, 0.3632, 0.8325], ["Ba", 0.1549, 0.3781, 0.7088], ["O", 0.4921, 0.4974, 0.6159], ["Sc", 0.189, 0.1605, 0.937], ["O", 0.888, 0.3295, 0.9174]]}, "definitions": "The barrier for holes is the channel's valence edge less the insulator's, and that for electrons is the insulator's conduction edge less the channel's. By our own rule, the glass's valence edge passes over one filled level for every 20 anions, which in oxides usually puts it 0.2 to 0.7 eV under the highest, and with nitrogen can put it further. Its conduction edge passes over up to as many empty levels that are spread over fewer than ten atoms.", "run_times": ["r²SCAN and HSE06 on the channel's crystal (4 atoms): 11 s on 16 vCPUs (Intel Xeon).", "melt, quench and vibrations of the glass with PET-MAD, 6 runs (108 atoms): 1,109 to 1,247 s each on 4 vCPUs (Intel Xeon).", "r²SCAN relaxation of the glass in the DFT code, 6 runs (108 atoms): 198 to 375 s each on 16 vCPUs (AMD EPYC, Intel Xeon).", "levels of the glass in the DFT code, once with HSE06 and twice with dielectric-dependent PBE0, 6 runs (108 atoms): 497 to 1,147 s each on 16 vCPUs (Intel Xeon).", "melt and quench of the insulator on the channel with PET-MAD, 10 runs (285 atoms): 756 to 1,455 s each on 16 vCPUs (AMD EPYC, Intel Xeon).", "r²SCAN relaxation of the stack in the DFT code, 10 runs (375 atoms): 367 to 1,126 s each on 16 vCPUs (AMD EPYC, Intel Xeon)."]}